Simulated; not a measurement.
{"formula": "NdAlGe", "space_group": "I4_1md", "property": "sound speeds, the Debye temperature, and rough estimates of the thermal conductivity", "method": {"name": "Christoffel's equation for sound, starting from the crystal as relaxed in vdW-DF-cx", "program": "VASP 6.6.1", "run_in": "vdW-DF-cx", "by_quantity": ["Debye temperature, longitudinal speed of sound, transverse speed of sound: vdW-DF-cx, from the elastic constants"], "in_general": "The elastic constants, from strained cells in the ground state's own method, give the speeds and the Debye temperature. Cahill's model gives the conductivity of a glass, and Slack's formula a rough one for the crystal, with no scattering calculated and the anharmonicity guessed from Poisson's ratio. In our test on 51 measured crystals, with r²SCAN's elastic constants, Slack's was typically off by a factor of 2.6, either way. The ground state's own program gives the stresses. Our own scripts fit the elastic constants to them, and apply the published formulas.", "caveats": ["Our PAW files hold the 4f electrons of Nd in the core, as those of a trivalent ion, so its 4f moments and levels are left out unless a method treats that shell by name."]}, "values": {"longitudinal_sound_speed_of_a_polycrystal_in_km/s": 5.11, "shear_sound_speed_of_a_polycrystal_in_km/s": 3.07, "Debye_mean_of_the_sound_speeds_in_km/s": 3.38, "highest_sound_speed_in_any_direction_in_km/s": 5.4, "lowest_sound_speed_in_any_direction_in_km/s": 2.57, "acoustic_impedance_of_a_polycrystal_in_MRayl": 31.7, "Debye_temperature_from_the_elastic_constants_in_K": 360, "least_lattice_thermal_conductivity_at_300_K_by_Cahill's_model_in_W/(m_K)": 0.74, "lattice_thermal_conductivity_at_300_K_by_Slack's_formula_in_W/(m_K)": null}, "structure": {"cell": {"a": 4.219, "c": 14.68}, "sites": [["Nd", "4a", 0, 0, 0], ["Al", "4a", 0, 0, 0.4156], ["Ge", "4a", 0, 0, 0.5812]], "relaxed_in": "vdW-DF-cx", "starting_structure": "a calculated one from the Materials Project"}, "notes_on_the_results": {"notes": ["Sound, from the elastic constants by VASP's vdW-DF-cx: in a polycrystal 5.11 km/s lengthwise and 3.07 in shear, from a bulk modulus of 84.0 GPa, a shear modulus of 58.3 GPa and a density of 6.20 g/cm³. Its acoustic impedance is 31.7 MRayl.", "The three waves' speeds in km/s are 4.64, 3.48 and 3.19 along a; 5.40, 3.19 and 3.19 along c. Over all directions they range from 2.57 to 5.40.", "Debye temperature: 360 K, from a mean speed of 3.38 km/s, which is over the single crystal's directions and weights the slowest waves most.", "Cahill's model gives 0.74 W/(m K) at 300 K for the conductivity that its lattice would have as a glass, which is roughly the least that it could have.", "In vdW-DF-cx it is a metal, whose electrons carry and scatter heat, so Slack's estimate is left out."]}, "run_times": {"this_calculation": ["The learned potential PET-OMat, finite-difference Hessian to precondition DFT's relaxation, 4 runs (6 atoms): 6 to 9 s each on 4 vCPUs (Intel Xeon), summing to 30 s.", "VASP, vdW-DF-cx relaxation in a fixed cell for the elastic constants, 4 runs (6 atoms, 16×16×16 k-mesh, 3 steps): 11 to 34 min each on 16 vCPUs, summing to 86 min.", "Together these used 23 vCPU-hours."]}}